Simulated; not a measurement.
{"formula": "Sr3Ce2UN6", "space_group": "C2/m", "property": "orbital make-up of the electronic states", "method": {"name": "r²SCAN, with Löwdin's projections of the states", "program": "our DFT code", "known_error": "In our tests on 61 crystals, our DFT code and VASP agreed within 0.05 eV on a centre and 1 point on a share nine times in ten, but another choice of orbitals often changes a share by 10 to 60% of itself, and typically moves a centre by 0.1 eV, or by 0.3 for an early metal's d and 0.7 for a metal's p."}, "notes": ["Our DFT code projects the states on free atoms' orbitals, made orthogonal by Löwdin's method, and our own script averages over energy, so counts and shares are approximate.", "A shell's centre is the mean energy of the middle 80% of its filled states, over all its element's atoms, and its marks are the means around their 10% and 90% points. Its count includes its share of the bonds, so a formally empty shell has one too.", "What a shell has below the lowest energy that is counted, as in the 2s bands of N, O and F, is left out, so its count can be short.", "Energies are from the Fermi level, and states are counted down to −12 eV. A shell may have gaps between its marks, so its centre is a mean and needn't be a level. Weight in a distant band can pull a mark far out, and the centre too.", "In reality the 5f states of U are much changed by spin–orbit coupling and by correlation, which are left out, so their figures are only a rough guide.", "Densities of states are of both spins, and are converged to about 5%, except beside narrow peaks and in dips. Those at the Fermi level are averaged over about 0.1 eV, so beside a steep edge they take in its tail.", "The rest of the states lies in shells that aren't named, such as most elements' outer s, or in no orbital, as between the atoms. Most metals' empty p shells aren't projected on, so their neighbours' counts and shares take in part of that weight.", "The empty d shell of Sr is projected on for the shares, and not for the counts.", "The d shells of Sr, Ce and U are wide enough to take in part of the neighbours' states, so their weight in the filled states and at the Fermi level can be too high.", "These states are calculated without spin–orbit coupling, which would split Ce 4f.", "The remaining notes are on the crystal's structure and ground state.", "r²SCAN leaves the 4f electron of trivalent Ce at the Fermi level, which can make an insulator a metal. A partly filled 4f shell has several states in r²SCAN, and a calculation can end in one that is up to 0.1 eV per atom above the lowest.", "A partly filled 5f shell has several states in r²SCAN, and a calculation can end in one that is up to 0.1 eV per atom above the lowest, with another gap and another ranking of the magnetic orders. In our tests, r²SCAN's volumes for metals with moments on uranium ran from 4% too small to 7% too large. In our tests against measurement, r²SCAN bound U₂N₃ too strongly, by 0.12 to 0.15 eV per atom, though it had UN's formation energy right.", "DFT can miss strong correlation in the 5f bands of uranium, so the real states at the Fermi level may be quite different.", "r²SCAN can give a metal moments that are too large, or that the real one lacks, and can choose the wrong order."], "caution": "The crystal's structure or ground state is in some doubt; see the notes after the results.", "structure": {"cell": {"a": 6.281, "b": 10.88, "c": 6.34, "beta": 109.3}, "sites": [["Sr", "2a", 0, 0, 0], ["Sr", "4g", 0, 0.3345, 0], ["Ce", "4h", 0, 0.1667, 0.5], ["U", "2d", 0, 0.5, 0.5], ["N", "4i", 0.2559, 0, 0.7043], ["N", "8j", 0.2245, 0.344, 0.7054]], "relaxed_in": "r²SCAN", "starting_structure": "a calculated one from the Alexandria database"}, "values": {"filled_shells": {"Ce 5d": {"electrons_per_atom": 1.6, "centre_eV": -3.03, "lower_mark_eV": -4.0, "upper_mark_eV": -2.0}, "Ce 4f": {"electrons_per_atom": 1.0, "centre_eV": -1.19, "lower_mark_eV": -2.9, "upper_mark_eV": 0.0}, "U 6d": {"electrons_per_atom": 1.9, "centre_eV": -3.38, "lower_mark_eV": -4.1, "upper_mark_eV": -2.3}, "U 5f": {"electrons_per_atom": 2.6, "centre_eV": -1.65, "lower_mark_eV": -3.0, "upper_mark_eV": -0.4}, "N 2p": {"electrons_per_atom": 4.1, "centre_eV": -2.7, "lower_mark_eV": -3.8, "upper_mark_eV": -1.8}}, "states_at_the_fermi_level_per_eV_per_atom": 0.66, "mean_states_per_eV_per_atom_in_ranges_from_the_fermi_level": {"−1.5 to 0 eV": 0.12, "−0.3 to 0 eV": 0.27, "0 to 0.3 eV": 0.36, "0 to 1.5 eV": 1.64}, "shares_at_the_fermi_level_percent": {"Ce 4f": 89, "Sr 4d": 5, "Ce 5d": 2, "N 2p": 1, "U 5f": 1, "U 6d": 1, "the rest": 1}, "states_at_the_fermi_level_per_eV_per_atom_of_its_element": {"Sr 4d": 0.14, "Ce 5d": 0.088, "Ce 4f": 3.52, "U 6d": 0.04, "U 5f": 0.07, "N 2p": 0.013}}, "ground_state": {"method": "r²SCAN", "program": "our DFT code", "energy_above_hull_meV_per_atom": 0, "magnetic_order": "ferrimagnetic", "kind_of_order_is_decided_in_this_method": false}, "notes_on_the_results": {"notes": ["Within 1.5 eV of the Fermi level the density of states, per eV and atom and averaged over about 0.1 eV, is highest (3.89) at +1.15 eV. It stays above half of that from +0.78 to +1.38 eV. Unaveraged, it is under 0.002, as in a gap or a very light band, from about −1.37 to −0.52 eV.", "The remaining notes are on the crystal's structure and ground state.", "The ground state's moments on uranium are the spins alone, without the orbital moments that spin–orbit coupling brings. The real moments on uranium, and their order, may be quite different, and in many such metals they vanish.", "The magnetic order is undecided, since the lowest states are too close to rank with confidence."]}, "run_times": {"this_property": ["Our DFT code, r²SCAN single point with density of states, 2 runs (12 atoms, 294 k-points, 1,859-point k-mesh for the density of states, spin-polarised): 84 s to 4.5 min each on 16 vCPUs.", "Of these, the runs added for the analysis of the shells (methods run: r²SCAN) used 71 vCPU-minutes.", "Of these, the runs added for the analysis of the Fermi level (methods run: r²SCAN) used 22 vCPU-minutes.", "A calculation may also rest on runs that weren't added for it."]}}